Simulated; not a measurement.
{"formula": "Mg2PN3", "space_group": "Cmc2_1", "property": "point defect", "of": {"defect": "interstitial N"}, "method": {"name": "DD-RSH-CAM supercell at one k-point, with the atoms held where r²SCAN left them after a search in PBEsol, and corrected for its size", "program": "VASP 6.6.1, with our DFT code for the band gap and the permittivities, and pydefect 0.10.1 for the correction", "known_error": "This sort of defect wasn't checked systematically, but donors' levels deeper than 0.1 eV were 0.4 eV from measured ones on average, and anion vacancies' 0.2 eV."}, "notes": ["Charges from +3 to −3 were calculated, in a supercell of 72 atoms whose images lie 9.7 Å apart. There, at one mean-value k-point, away from Γ, VASP relaxed 23 defect structures with PBEsol, and then, with r²SCAN, the best at each charge that the defect held. A relaxation stops, often at its first step in the second functional, once it is predicted to gain under 4 meV more in the first or 8 meV in the second, and that gain is counted. One that runs out of steps may have up to 50 meV left. The size correction (after Kumagai and Oba) uses a static permittivity of 7.4 to 12.8 by axis.", "Each charge's spin was chosen in PBEsol, at a k-point that splits degenerate levels, so a higher one may be the true one. Only its likeliest places were calculated, so a lower one may have been missed. Only the nearest neighbours are listed, so longer bonds may be left out.", "The remaining notes are on the crystal's structure and ground state.", "The gap in r²SCAN is typically 20 to 30% too narrow, by our tests."], "caution": "Some of these results are doubtful; see the notes after them.", "values": {"host_band_gap_eV": 6.02, "stable_charges": null, "transition_levels": [{"charges": "+2/0", "above_valence_band_eV": null, "below_conduction_band_eV": null}, {"charges": "0/-1", "above_valence_band_eV": 2.86, "below_conduction_band_eV": 3.16}, {"charges": "-1/-3", "above_valence_band_eV": 5.23, "below_conduction_band_eV": 0.79}]}, "structure": {"cell": {"a": 9.723, "b": 5.653, "c": 4.708}, "sites": [["Mg", "8b", 0.1633, 0.1662, 0], ["P", "4a", 0, 0.338, 0.478], ["N", "4a", 0, 0.3901, 0.1236], ["N", "8b", 0.1405, 0.1968, 0.5498]], "relaxed_in": "r²SCAN", "starting_structure": "a calculated one from the Materials Project"}, "ground_state": {"method": "r²SCAN", "program": "our DFT code", "energy_above_hull_meV_per_atom": 0, "magnetic_order": "none"}, "notes_on_the_results": {"notes": ["VASP then ran DD-RSH-CAM on seven of the defect's structures and on the perfect cell, with the atoms held. Those are the states that were stable in r²SCAN or might become so, and the hybrid hasn't tested any other charge. The valence-band top is the perfect cell's highest level, moved by r²SCAN's step from its k-point to the true top, and the gap of 6.0 eV is DD-RSH-CAM's by our DFT code. DD-RSH-CAM's share of exact exchange falls from 100% at short range to 25% at long range, which is the inverse of the crystal's electronic permittivity, and is half way between at 0.3 Å.", "The study in r²SCAN has these doubts. The closed shell at a charge of +1 came out unstable beside a stable open one, from whose structure it wasn't started. So a lower form or spin of it may have been missed, and its energy and levels aren't settled. The hybrid ran only on its structures, so a level beside a charge of +1 isn't settled here either.", "As the Fermi level rises through the gap, the defect's charge seems to go from +2 to 0, then −1, then −3. (+2/0) isn't settled, and came out 0.90 eV above the valence-band top and 5.12 eV below the conduction-band bottom. It takes more than one electron at once (negative U), and there the charge +1 lies 0.43 eV higher. (0/−1) lies 2.86 eV above the valence-band top and 3.16 eV below the conduction-band bottom. (−1/−3) lies 5.23 eV above the valence-band top and 0.79 eV below the conduction-band bottom. It takes more than one electron at once (negative U), and there the charge −2 lies 0.78 eV higher.", "Counting from the valence-band top, the study from r²SCAN's energies, in HSE06's gap of 5.1 eV, has (+2/0) at 0.25 eV; (0/−1) at 2.12 eV; (−1/−3) at 4.42 eV. That puts (+2/0) 4.82 eV, (0/−1) 2.95 eV and (−1/−3) 0.64 eV below HSE06's conduction-band bottom. Not all of that study's levels are settled.", "At a charge of −3, it has 1 P at 1.65 Å and 4 Mg at 2.00 to 2.08 Å. At a charge of −1, it has 1 N at 1.46 Å and 1 P at 1.60 Å. At a charge of 0, with one unpaired electron and 85% of the atoms' spin on two N, it has 1 N at 1.36 Å. At a charge of +2, with one unpaired electron and 63% of the atoms' spin on one N, it has 2 N at 1.46 Å.", "At a charge of +3, DD-RSH-CAM leaves a force of 3.0 eV/Å, net of any in the perfect cell, on an atom of a localised state that misses being stable by 0.21 eV, so that state might gain up to some tenths of an eV by relaxing."]}, "run_times": {"this_property": ["Our DFT code, r²SCAN DFPT permittivity and Born charges with their ground state (12 atoms, 72 k-points, further k-points of its own for the field's response): 5 s on 16 vCPUs (AMD EPYC).", "Our DFT code, RPA@r²SCAN dielectric matrix at one q-point with its ground state (12 atoms, 6 k-points, 1,161 empty bands, 150 eV screening cutoff): 40 s on 16 vCPUs (Intel Xeon).", "Our DFT code, DD-RSH-CAM single point (12 atoms, 48 k-points): 19 s on 16 vCPUs (AMD EPYC).", "Our DFT code, DD-RSH-CAM's screened stand-in single point with band energies (12 atoms, 48 k-points, bands at 5 k-points): 27 s on 16 vCPUs (AMD EPYC).", "Our DFT code, r²SCAN single point (12 atoms, 72 k-points): 4 s on 4 vCPUs (AMD EPYC).", "Our DFT code, HSE06 single point with band energies (12 atoms, 48 k-points, bands at 5 k-points): 20 s on 16 vCPUs (AMD EPYC).", "Our DFT code, r²SCAN single point with band energies (12 atoms, 126 k-points, bands at 4 k-points): 8 s on 4 vCPUs (AMD EPYC).", "Our DFT code, r²SCAN DFPT Γ-point phonons, permittivity and Born charges with their ground state (12 atoms, 72 k-points, further k-points of its own for the field's response): 19 s on 16 vCPUs (Intel Xeon).", "pydefect, finite-size charge corrections, 33 runs: 2 to 3 s each on 4 vCPUs, summing to 68 s.", "Its runs, timed or not, include those on the perfect crystal, and the semilocal search for the defect's structures."]}}